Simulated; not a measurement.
{"formula": "Na5PbO5", "space_group": "C2/m", "property": "plasma frequency and Fermi velocity", "method": {"name": "r²SCAN", "program": "The DFT code and BoltzTraP2 26.3.1", "known_error": "In our tests on 28 metals, its plasma frequencies missed the measured ones by 13% in the median and were mostly too high, most of all in the magnets Fe and FeSn, at 1.7 and 2.6 times the measured."}, "notes": ["BoltzTraP2 interpolated the bands from 1020 irreducible k-points. The sums over the Fermi surface are at 300 K, without spin–orbit coupling. The plasma frequency is Drude's, unscreened. All electrons are taken to have one mean free path λ, which isn't calculated. Correlations that make electrons heavier are left out.", "These are the figures of the magnetic order that is given, and can change much with that order.", "The remaining notes are on the crystal's structure and ground state.", "r²SCAN can give a metal moments that are too large, or that the real one lacks, and can choose the wrong order."], "caution": "The crystal's structure or ground state is in some doubt; see the notes after the results.", "structure": {"cell": {"a": 10.779, "b": 4.591, "c": 6.513, "beta": 108.49}, "sites": [["Na", "2a", 0, 0, 0], ["Na", "4i", 0.3074, 0, 0.1778], ["Na", "4i", 0.3224, 0, 0.6428], ["Pb", "2c", 0, 0, 0.5], ["O", "2d", 0, 0.5, 0.5], ["O", "4i", 0.1406, 0, 0.3353], ["O", "4i", 0.1539, 0, 0.8129]], "relaxed_in": "r²SCAN", "starting_structure": "a calculated one from the Alexandria database"}, "values": {"plasma_frequency_eV": 1.15, "rms_fermi_velocity_1e5_m_per_s": 1.71, "resistivity_times_mean_free_path_1e-16_ohm_m2": 69.4, "lowest_plasma_frequency_eV": 0.67, "highest_plasma_frequency_eV": 1.53, "resistivity_times_mean_free_path_along_best_axis_1e-16_ohm_m2": 40.5, "resistivity_times_mean_free_path_along_worst_axis_1e-16_ohm_m2": 159, "spin_polarisation_of_current_percent": -100}, "ground_state": {"method": "r²SCAN", "program": "dft", "energy_above_hull_meV_per_atom": 70, "magnetic_order": "ferromagnetic"}, "notes_on_the_results": {"notes": ["The plasma frequency is 1.53 eV along b, 1.09 at 15° from the normal to the ab plane and 0.67 at 15° from a, with a root mean square of 1.15.", "The resistivity times λ is 40.5 × 10⁻¹⁶ Ω m² along b, 81.9 at 22° from the normal to the ab plane and 159 at 4° from [10−1], with a harmonic mean of 69.4.", "The mean plasma frequency is 0.00 eV for the majority spin and 1.15 eV for the minority spin, which add in squares. In these sums the two spins have 0.00 and 0.24 states per eV and atom. With one relaxation time, the current's spin polarisation is 100%, in favour of the minority spin.", "The remaining notes are on the crystal's structure and ground state.", "The ground state's Fermi level lies about 0.3 eV below a gap of about 1.5 eV, with 1 hole between them for every 11 atoms. The crystal's carriers and moments are those of holes in its anions' p bands. A functional without exact exchange spreads such holes too far, and so can a hybrid on the same symmetric structure. A real crystal would probably trap them, on single anions or in bonds between two, and not be a magnetic metal."]}, "run_times": {"this_property": ["r²SCAN single point with band energies, 5 runs (11 atoms, 768 k-points, spin-polarised): from 13 s (bands at 396 k-points) to 46 s (bands at 1,020 k-points) on 16 vCPUs, summing to 2.5 min.", "BoltzTraP2, band interpolation and Boltzmann transport, 3 runs (11 atoms, 9 bands): from 7 s (138 irreducible k-points) to 10 s (1,020 irreducible k-points) on 4 vCPUs (AMD EPYC), summing to 24 s.", "Together these used 42 vCPU-minutes."]}}